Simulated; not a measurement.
{"material": "amorphous Sb₄₀As₂₆Se₃₄", "nominal_atomic_percent": {"As": 26.0, "Sb": 40.0, "Se": 34.0}, "how_its_cells_were_made": "A learned potential (a NEP) cooled 6 melts of about 100 atoms (starting temperature 1200 K) at 0.7 K/ps, under 0.3 GPa, and another, PET-MAD, annealed them. VASP, in r²SCAN+rVV10 without spin, then relaxed each glass's atoms and volume at 0 K. The melts were cooled under a load, which was chosen to bring six trial glasses near their measured densities. So fast a quench leaves more disorder than a real glass has, and the composition may really crystallise or unmix.", "cells": 6, "density": {"method": "The volume that VASP's r²SCAN+rVV10 gave after the learned potential's quench.", "known_error": "It was about 4% under the measured density in 32 chalcogenide glasses and films.", "g_per_cm3": 5.45}, "thermal_conductivity": {"method": "Calculated by the harmonic theory of Allen and Feldman, in r²SCAN+rVV10 without spin, by our plane-wave PAW DFT code. That relaxed each cell's atoms again at its volume, to 0.003 eV/Å, and found its force constants by perturbation theory, at 300 eV and Γ. They were interpolated to 4×4×4 wavevectors, with the long-ranged forces of the Born charges. Those forces are left out in cells 4 and 5, where the filled and empty levels at that k-point, which may be a defect's, lie within 0.5 eV, and the levels there are smeared by 0.05 eV. A mode's diffusivity sums its couplings to the others by the heat flux, and we gave that sum's delta function a Gaussian's standard deviation of 0.34 to 0.36 meV, which is four spacings of the lower half of the modes. The modes have Bose–Einstein statistics, and the structure is frozen at every temperature. Anharmonicity, the long free paths of sound waves, any electrons' heat and a film's interfaces are left out.", "known_error": "It usually reads low, and it failed its check on changes. For about 35 chalcogenide glasses and films at room temperature, it gave a median of about 0.75 of the measured value, and 0.6 to 1.15 for eight in ten. Most bulk selenides read about 0.7, as did Ge₂Sb₂Te₅, the best-measured film, while one laboratory's films and two Te-rich glasses mostly read high. It followed the changes among bulk Ge–Ga–Se glasses, but among like tellurides it did worse than assuming none. Other temperatures are unchecked, and many such glasses soften or crystallise below 600 K.", "numerical_tests": "In tests on about ten chalcogenide cells, another k-point moved the value at 300 K by up to 4%, and the recommended 500 eV by about 1% at most. Leaving out the Born charges' forces lowered it by 2 to 6%. VASP's force constants, with our own sum, gave 7% more in one cell. Twice the atoms moved GeSe₂'s by −1 ± 3%.", "cautions": ["Some of these results are doubtful; see the notes after them."], "at_300_k_w_per_m_k": 0.18, "its_standard_error_over_the_cells": 0.005, "by_cell_at_300_k_w_per_m_k": {"1": 0.188, "2": 0.176, "3": 0.17, "4": 0.192, "5": 0.189, "6": 0.165}, "thermal_diffusivity_at_300_k_mm2_per_s": 0.13, "by_temperature_w_per_m_k": {"100 K": 0.164, "150 K": 0.173, "200 K": 0.177, "250 K": 0.179, "300 K": 0.18, "400 K": 0.181, "500 K": 0.182, "600 K": 0.182}, "notes_on_the_results": {"cautions": ["In cell 4, some interpolated modes away from Γ are imaginary, and are left out.", "In cell 4, halving or doubling the Gaussian changes the value at 300 K by 17%.", "In cell 4, halving or doubling the Gaussian changes the value at 100 K by 19%."]}}, "minimum_thermal_conductivity": {"method": "Cahill and Pohl's formula, for comparison, with the speeds of sound from Voigt's averages of VASP's r²SCAN+rVV10 elastic constants. For those a learned potential proposed how the ions follow a strain.", "known_error": "It reads high. For about 35 chalcogenides, the value at 300 K was a median 1.3 times the measured one, and 1.1 to 2.1 for eight in ten. Such cells' Young's moduli average about 14% under the measured ones, so the speeds are probably a little low.", "longitudinal_and_transverse_speeds_km_per_s": [2.54, 1.38], "at_300_k_w_per_m_k": 0.31, "at_high_temperature_w_per_m_k": 0.31}, "thermodynamics": {"method": "Our harmonic sums over the same r²SCAN+rVV10 modes of our DFT code, at constant volume.", "known_error": "They weren't checked against measurements. They leave out anharmonicity, expansion, the glass transition and the configurational entropy.", "heat_capacity_j_per_g_k": {"100 K": 0.199, "150 K": 0.229, "200 K": 0.243, "250 K": 0.249, "300 K": 0.253, "400 K": 0.257, "500 K": 0.259, "600 K": 0.26}, "vibrational_entropy_at_300_k_j_per_k_and_mole_of_atoms": 43.9, "zero_point_energy_mev_per_atom": 22.5}, "vibrations": {"method": "Our sums over the same harmonic r²SCAN+rVV10 modes and Allen–Feldman diffusivities of our DFT code, with the cells pooled. A participation ratio is 1 where all atoms share a mode's energy equally.", "known_error": "They weren't checked against measurements. In four cells of various glasses, VASP's wavenumbers agreed within about 5 cm⁻¹ (root mean square). So small a cell describes the lowest band poorly, and overstates a localised mode's participation ratio.", "columns": ["per cent of the modes", "their mean diffusivity in mm²/s", "per cent of the conductivity at 300 K", "their mean participation ratio at Γ", "per cent of the infrared intensity at Γ, by the Born charges of cells 1, 2, 3 and 6"], "by_wavenumber_per_cm": {"0 to 20": [2.1, 0.634, 10.5, 0.37, 0.4], "20 to 40": [8.9, 0.318, 22.4, 0.47, 3.3], "40 to 60": [12.4, 0.225, 22.1, 0.49, 5.4], "60 to 80": [12.7, 0.167, 16.8, 0.47, 7.5], "80 to 100": [10.8, 0.124, 10.4, 0.41, 9.0], "100 to 120": [7.5, 0.084, 4.9, 0.31, 9.8], "120 to 140": [4.4, 0.05, 1.7, 0.15, 8.4], "140 to 160": [5.3, 0.039, 1.6, 0.14, 12.7], "160 to 180": [9.1, 0.05, 3.4, 0.22, 17.1], "180 to 200": [11.2, 0.048, 4.0, 0.23, 15.4], "200 to 220": [8.8, 0.031, 2.0, 0.17, 7.5], "220 to 240": [4.1, 0.007, 0.2, 0.06, 2.5], "240 to 260": [2.4, 0.005, 0.1, 0.05, 0.9], "260 to 280": [0.2, 0.0, 0.0, 0.02, 0.1]}}, "dielectric_response": {"method": "Perturbation theory in r²SCAN+rVV10 by our DFT code, on one shifted k-point, with the ions' part from the harmonic modes at Γ. One soft mode can dominate that part in a cell, so these are medians over cells 1, 2, 3 and 6.", "known_error": "These weren't checked against measurements, and defect levels in a quenched cell's gap can inflate them. In 99 chalcogenide cells the electronic constant was a median 6% above that of a method in VASP, and the static one 9%. In cells 1, 2, 3 and 6, the program warned that the k-points may be too few for this response.", "electronic_dielectric_constant": 16.4, "static_dielectric_constant": 35.1, "mean_born_charges_e": {"As": -0.48, "Sb": 2.41, "Se": -2.47}}, "run_times": ["r²SCAN+rVV10 relaxation, perturbation theory with a field and Allen–Feldman sums in our DFT code, 4 runs (100 atoms): 1,061 to 1,147 s each on 16 vCPUs (AMD EPYC).", "r²SCAN+rVV10 relaxation, perturbation theory and Allen–Feldman sums in our DFT code, 2 runs (100 atoms): 920 to 1,062 s each on 16 vCPUs (AMD EPYC)."]}